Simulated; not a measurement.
{"formula": "SrAg(SeO3)2", "space_group": "C2/c", "property": "lattice thermal conductivity", "of": {"temperature_K": 300}, "method": {"name": "the phonons' Boltzmann equation with three-phonon, four-phonon and isotope scattering but none by spins, and wave-like tunnelling between branches, on forces from r²SCAN", "program": "The DFT code, phono3py 4.13 and FourPhonon 1.3, with our own scripts for the force constants", "known_error": "In our test of r²SCAN near 300 K on 44 crystals that are bonded in three dimensions, it lay typically 13% above single crystals' measured values and 50% above polycrystals', and one in ten was off by a factor of 2. None of those was a metal or a magnet, or held hydrogen."}, "notes": ["The crystal is taken as perfectly ordered, and any mixing of its elements on one kind of site, as in a solid solution, would usually lower the conductivity, and greatly if their masses differ widely.", "The conductivity is a mean over directions, for the perfect lattice as it is at 0 K, whether or not that survives to this temperature.", "The force constants were fitted to the forces in 36 randomly displaced supercells, with Born charges found by perturbation theory with PBEsol+U, on the crystal as relaxed in that, with a U of 5 eV on Ag.", "The strongest bonds set the cubic forces' share, which says little of a loosely held atom.", "The carriers' medians are weighted by the heat that each mode carries, and that of the free path needn't be the product of the other two. These medians follow whichever modes still carry the heat, so more scattering can raise them.", "Branches are counted from the lowest at each wavevector.", "The phonons' mesh has 378 wavevectors, and a listed mode's share of the heat is that of all its equivalent wavevectors together. The modes nearest Γ also stand for the longer waves that the mesh misses, so their shares, and those of the lowest frequencies, depend on the mesh. The four-phonon rates are sampled at random, so the lifetime and share of a mode that is scattered mostly that way can be far off.", "Tunnelling between branches is in the conductivity, and is left out of the shares of the heat and of the medians.", "An element's sites are numbered in the order in which the structure lists them.", "The heat capacity and the diffusivity too are the vibrations' alone.", "Wavevectors q are in the reciprocal axes of the conventional cell.", "The remaining notes are on the crystal's structure and ground state.", "r²SCAN can choose the wrong magnetic order, or give one to a crystal that really has none."], "caution": "The crystal's structure or ground state is in some doubt; see the notes after the results.", "structure": {"cell": {"a": 7.961, "b": 5.351, "c": 15.417, "beta": 90.88}, "sites": [["Ag", "4a", 0, 0, 0], ["Sr", "4e", 0, 0.0598, 0.25], ["Se", "8f", 0.1372, 0.4977, 0.1019], ["O", "8f", 0.0367, 0.2206, 0.614], ["O", "8f", 0.0336, 0.299, 0.4087], ["O", "8f", 0.1964, 0.4362, 0.204]], "relaxed_in": "r²SCAN", "starting_structure": "a calculated one from the Open Quantum Materials Database"}, "values": {"conductivity_W_per_m_K": 2.2, "conductivity_by_axis_W_per_m_K": {"a": 1.6, "b": 2.7, "c": 2.4}, "principal_conductivities_W_per_m_K": [1.5, 2.5, 2.7], "isotopically_pure_conductivity_W_per_m_K": 2.2, "conductivity_in_100_nm_grains_W_per_m_K": 1.8, "conductivity_by_axis_within_one_100_nm_grain_W_per_m_K": {"a": 1.2, "b": 2.3, "c": 1.9}, "frequency_below_which_heat_is_carried_in_100_nm_grains_cm-1": {"50%": 50, "90%": 141}, "percent_of_heat_by_the_lowest_three_branches_in_100_nm_grains": 44, "lattice_thermal_diffusivity_mm2_per_s": 1.1, "isochoric_heat_capacity_MJ_per_m3_K": 2.0, "heat_carriers": {"median_free_path_nm": 16, "median_speed_km_per_s": 1.9, "median_lifetime_ps": 6.8, "percent_of_heat_capacity_that_carries_half_the_heat": 1.4}, "frequency_below_which_heat_is_carried_cm-1": {"50%": 42, "90%": 125}, "percent_of_heat_by_frequency_cm-1": {"0 to 25": 25, "25 to 50": 34, "50 to 75": 19, "75 to 100": 8, "100 to 125": 4, "125 to 150": 3, "150 to 175": 1, "175 to 200": 0, "200 to 225": 0, "225 to 250": 1, "over 250": 5}, "percent_of_heat_by_branch": {"1": 18, "2": 20, "3": 13, "4": 11, "5": 9, "6": 4, "7 to 60": 25}, "modes_that_carry_the_most_heat": [{"branch": 4, "at": "q = (0, 0, 1/3)", "equivalent_wavevectors": 2, "frequency_cm-1": 30, "speed_km_per_s": 4.2, "lifetime_ps": 19, "percent_of_heat": 2.5}, {"branch": 2, "at": "q = (1/7, 0, 0)", "equivalent_wavevectors": 2, "frequency_cm-1": 12, "speed_km_per_s": 2.0, "lifetime_ps": 100, "percent_of_heat": 2.2}, {"branch": 3, "at": "q = (1/7, 0, 0)", "equivalent_wavevectors": 2, "frequency_cm-1": 20, "speed_km_per_s": 3.3, "lifetime_ps": 38, "percent_of_heat": 2.1}, {"branch": 3, "at": "q = (1/7, 1/9, 0)", "equivalent_wavevectors": 4, "frequency_cm-1": 36, "speed_km_per_s": 4.2, "lifetime_ps": 11, "percent_of_heat": 2.1}, {"branch": 2, "at": "q = (1/7, 1/9, 0)", "equivalent_wavevectors": 4, "frequency_cm-1": 22, "speed_km_per_s": 2.8, "lifetime_ps": 23, "percent_of_heat": 2.0}, {"branch": 2, "at": "q = (0, 1/9, 0)", "equivalent_wavevectors": 2, "frequency_cm-1": 20, "speed_km_per_s": 2.8, "lifetime_ps": 37, "percent_of_heat": 1.9}, {"branch": 3, "at": "q = (0, 1/9, 0)", "equivalent_wavevectors": 2, "frequency_cm-1": 32, "speed_km_per_s": 4.5, "lifetime_ps": 13, "percent_of_heat": 1.8}, {"branch": 2, "at": "q = (0, 0, 1/3)", "equivalent_wavevectors": 2, "frequency_cm-1": 21, "speed_km_per_s": 2.8, "lifetime_ps": 29, "percent_of_heat": 1.7}], "heat_capacity_weighted_anharmonic_linewidth_percent_of_frequency": 3.1, "cubic_forces_at_classical_thermal_displacements_percent_of_harmonic": 17, "four_phonon_percent_of_heat_carrying_phonons_scattering": 17, "tunnelling_percent_of_conductivity": 13}, "ground_state": {"method": "r²SCAN", "program": "dft", "energy_above_hull_meV_per_atom": 58, "magnetic_order": "antiferromagnetic"}, "notes_on_the_results": {"notes": ["The direction of the lowest principal value lies 22° from a.", "The forces are those of the antiferromagnetic state that was calculated, at 0 K. Its spins then have less symmetry than the crystal, so the fit averages the force constants over their domains, and misses the harmonic forces by 0.6%. Heat that the spins carry is left out, and so is their scattering of phonons. That scattering would lower the lattice's part, above all where the spins are disordered. In our test at 300 K, MnF₂, MnO and MnTe, and NiO and Fe₂O₃ with a U, came out at 0.7 to 1.4 times their measured conductivities, but Cr₂O₃ at 3.4 times.", "The conductivity would be 19% higher without four-phonon scattering, and unchanged in the relaxation-time approximation.", "Our own correction for the longest sound waves, which phono3py's mesh samples poorly, gives 11% of the conductivity.", "The grains' walls are taken to scatter every phonon. The conductivity in grains includes 0.29 W/(m K) of tunnelling, which was calculated again with the walls' scattering added to the modes' widths. The values by axis within one grain include tunnelling.", "Tunnelling isn't calculated again for the mean values without four-phonon scattering and with one isotope of each element, but is held at 0.29 W/(m K).", "By the fitted force constants, the lowest optical mode at Γ is 34 cm⁻¹, moving the atoms mostly along a, with 37% of its kinetic energy on Se, 33% on Sr and 30% on O (13% on O3 and 12% on O1); and the lowest mode of the waves that double the cell, at q = (0, 0, 1/2), is 19 cm⁻¹, moving the atoms mostly along a, with 35% of its kinetic energy on Se, 23% on O, 22% on Sr and 20% on Ag. Under 40 cm⁻¹ the fit can be off by tens of cm⁻¹, and can hide a weak instability. A mode can be low because its atoms are heavy, so these shares needn't show which atom is held most loosely.", "A separate calculation of its harmonic spectrum, by frozen waves, found no imaginary mode at its own wavevectors.", "The remaining notes are on the crystal's structure and ground state.", "Without a U, the gap in r²SCAN of a compound with moments on an open d shell can be several times too narrow."]}, "run_times": {"this_property": ["Drawing of randomly displaced supercells: 2 s on 4 vCPUs (Intel Xeon).", "r²SCAN single point, 40 runs (spin-polarised): from 40 s (160 atoms, 2 k-points) to 5.1 min (200 atoms, 2×2×2 k-mesh) on 16 vCPUs (AMD EPYC), summing to 55 min.", "PBEsol+U single point, 3 runs (40 atoms, spin-polarised): from 15 s (16 k-points) to 29 s (64 k-points) on 16 vCPUs (AMD EPYC), summing to 62 s.", "PBEsol+U search for the lowest filling of the orbitals (40 atoms, 6 k-points, spin-polarised, light settings): 34 s on 4 vCPUs (AMD EPYC).", "PBEsol+U relaxation (40 atoms, 30 k-points, spin-polarised, 6 steps): 62 s on 16 vCPUs (AMD EPYC).", "PBEsol+U single point with band energies, 2 runs (40 atoms, 64 k-points, spin-polarised): 87 s (bands at 68 k-points) and 3.4 min (bands at 127 k-points) on 16 vCPUs (AMD EPYC).", "PBEsol+U DFPT permittivity and Born charges with their ground state (40 atoms, 36 k-points, further k-points of its own for the field's response, spin-polarised): 4.1 min on 16 vCPUs (AMD EPYC).", "phono3py and FourPhonon, phonon Boltzmann transport with three-phonon scattering and randomly sampled four-phonon processes, after a fit of force constants to given forces (20 atoms, 378 three-phonon q-points): 10 min on 16 vCPUs (AMD EPYC).", "Together these used 20 vCPU-hours."]}}